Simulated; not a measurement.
{"formula": "NiMoO4·H2O", "space_group": "C2/c", "property": "orbital make-up of the electronic states", "method": {"name": "r²SCAN+U (U = 2.4 eV on Ni and 2.7 eV on Mo), with Löwdin's projections of the states", "program": "our DFT code", "known_error": "In our tests on eleven compounds of Cr to Ni, VASP's U, which acts on other orbitals than our DFT code's, gave the d states 1 to 9 points more of the valence edge, in one made the lowest empty state another band's, and moved the d states' centre up by up to 0.4 eV and the anion's p down by up to 0.6 in the five where those were compared, while another choice of orbitals often changes a share by 10 to 60% of itself."}, "notes": ["Our DFT code projects the states on free atoms' orbitals, made orthogonal by Löwdin's method, and our own script averages over energy, so counts and shares are approximate.", "A shell's centre is the mean energy of the middle 80% of its filled states, over all its element's atoms, and its marks are the means around their 10% and 90% points. Its count includes its share of the bonds, so a formally empty shell has one too.", "What a shell has below the lowest energy that is counted, as in the 2s bands of N, O and F, is left out, so its count can be short.", "Energies are from the valence-band top, and states are counted down to −12 eV. A shell may have gaps between its marks, so its centre is a mean and needn't be a level. Weight in a distant band can pull a mark far out, and the centre too.", "The U lowers the filled states of the shell that it acts on and raises the empty ones, so these figures depend on its size.", "The shares of the highest filled and the lowest empty state are means over any states that are degenerate with them. Those within 0.3 eV can differ, since a flatter band nearby can outweigh that state.", "The rest of the states lies in shells that aren't named, such as most elements' outer s, or in no orbital, as between the atoms. Most metals' empty p shells aren't projected on, so their neighbours' counts and shares take in part of that weight.", "The remaining notes are on the crystal's structure and ground state.", "In our tests on oxides of divalent Mn or Ni, the gap in r²SCAN with a U was mostly too narrow, by up to 1.8 eV.", "r²SCAN+U can choose the wrong magnetic order, or give one to a crystal that really has none."], "structure": {"cell": {"a": 7.071, "b": 8.534, "c": 7.778, "beta": 117.77}, "sites": [["Ni", "4a", 0, 0, 0], ["Mo", "4e", 0, 0.3193, 0.25], ["O", "4e", 0, 0.8806, 0.25], ["O", "8f", 0.1244, 0.2041, 0.1412], ["O", "8f", 0.202, 0.435, 0.4292], ["H", "8f", 0.1249, 0.1898, 0.8062]], "relaxed_in": "r²SCAN+U (U = 2.4 eV on Ni and 2.7 eV on Mo)", "starting_structure": "a calculated one from the Open Quantum Materials Database"}, "values": {"filled_shells": {"Ni 3d": {"electrons_per_atom": 8.2, "centre_eV": -2.46, "lower_mark_eV": -5.1, "upper_mark_eV": -0.7}, "Mo 4d": {"electrons_per_atom": 3.4, "centre_eV": -4.06, "lower_mark_eV": -5.4, "upper_mark_eV": -2.4}, "O 2p": {"electrons_per_atom": 4.9, "centre_eV": -2.96, "lower_mark_eV": -6.1, "upper_mark_eV": -0.8}, "H 1s": {"electrons_per_atom": 0.3, "centre_eV": -7.64, "lower_mark_eV": -8.2, "upper_mark_eV": -4.4}}, "shares_within_0.3_eV_of_the_valence_band_top_percent": {"O 2p": 66, "Ni 3d": 27, "Mo 4d": 2, "the rest": 4}, "shares_within_0.3_eV_of_the_conduction_band_bottom_percent": {"Mo 4d": 41, "Ni 3d": 33, "O 2p": 18, "H 1s": 1, "the rest": 6}, "shares_of_the_highest_filled_state_percent": {"O 2p": 66, "Ni 3d": 29, "Mo 4d": 1, "the rest": 4}, "shares_of_the_lowest_empty_state_percent": {"Mo 4d": 42, "Ni 3d": 35, "O 2p": 15, "H 1s": 1, "the rest": 7}}, "ground_state": {"method": "r²SCAN+U", "program": "our DFT code", "energy_above_hull_meV_per_atom": 7, "magnetic_order": "antiferromagnetic"}, "run_times": {"this_property": ["Our DFT code, r²SCAN+U single point with density of states (18 atoms, 100 k-points, 968-point k-mesh for the density of states, spin-polarised): 3.1 min on 16 vCPUs (Intel Xeon)."]}}